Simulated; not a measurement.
{"material": "amorphous Si₅₉La₂₂Sr₁₉ oxide", "family": "silicate, aluminate and oxynitride glasses", "design": {"Al": 0, "Mg": 0, "Sr": 19, "La": 22, "Y": 0, "Sc": 0, "Ta": 0, "Ti": 0, "nitrogen": 0}, "nominal_atomic_percent": {"Si": 21.85, "La": 8.15, "Sr": 7.04, "O": 62.96}, "method": "A learned potential (a NEP fitted to r²SCAN) cooled 16 melts of about 398 atoms from 3790 K at 7 K/ps in LAMMPS. Anions were kept from pairing in the melts, and any percentage of N in the name is of the anions. The densities and neighbours are the potential's, at 300 K, over the 16 that stayed amorphous. The mean coordination counts the anions around a cation, which lie within 3.2 Å of La, 2.1 Å of Si and 3.3 Å of Sr. The neighbours are counted in the same way. The rest are means over small cells, which the potential quenched faster. r²SCAN in the DFT code relaxed the atoms without spin, in a cell whose volume the potential had set, and HSE06 was run on the result. A gap lies between a cell's highest filled and lowest empty levels at Γ, so tail and defect states count. The formation energy is from the elements' crystals and O₂ and N₂ molecules, with no correction. The quench is many orders of magnitude faster than any real melt's, and the glass has no hydrogen or pores, so a deposited film may be denser or lighter. This composition may crystallise or unmix when it is really melted.", "check_against_measurements": {"summary": "This method's density was compared with 56 measurements on bulk silicate, aluminate and oxynitride glasses, of which 23 were new after the potential's last refit. It was 4% low on average and 11% low at worst, in the only glass with Ta, and a change between two glasses was off by 3.7% (root mean square). Only one glass had Ti, and every one with nitrogen also had Mg, Sr, Sc, Y or La. The number density is the same quantity over the known mean mass, so it has the same errors. No deposited film was compared, and nor was any gap, formation energy or coordination number.", "properties": {"density": {"bar": "met", "least_change_taken_as_resolved": "8%"}, "number density": {"bar": "met", "least_change_taken_as_resolved": "8%"}}}, "density_g_per_cm3": {"mean": 3.715, "standard_error": 0.012}, "atoms_per_nm3": {"mean": 66.439, "standard_error": 0.17}, "mean_coordination": {"mean": 5.232, "standard_error": 0.018}, "formation_energy_ev_per_atom": {"mean": -3.194, "standard_error": 0.008}, "r2scan_gap_ev": {"mean": 4.404, "standard_error": 0.078}, "hse06_gap_ev": {"mean": 5.52, "standard_error": 0.065}, "each_glass_density_g_per_cm3": [3.68, 3.618, 3.658, 3.727, 3.733, 3.654, 3.716, 3.712, 3.722, 3.724, 3.742, 3.737, 3.771, 3.815, 3.74, 3.688], "neighbours": {"La": {"O": {"number": 6.948, "distance_angstrom": 2.556}}, "Si": {"O": {"number": 4.003, "distance_angstrom": 1.635}}, "Sr": {"O": {"number": 7.069, "distance_angstrom": 2.684}}}, "small_cells": {"asked": 6, "relaxed": 6, "with_hse06": 6, "whose_relaxation_ended_early": 0, "with_crystalline_order": 0}, "run_times": ["a learned potential's quench at 7 K/ps in LAMMPS, 4 melts to a run, 4 runs (397 to 402 atoms): 3,470 to 3,765 s each on 4 vCPUs (AMD EPYC).", "a learned potential's quench of 6 small cells in LAMMPS (81 atoms): 220 s on 4 vCPUs (AMD EPYC).", "r²SCAN relaxation, 6 runs (76 to 81 atoms): 27 to 76 s each on 16 vCPUs (AMD EPYC).", "r²SCAN single point, 6 runs (76 to 81 atoms): 6 to 21 s each on 16 vCPUs (AMD EPYC, Intel Xeon).", "HSE06 single point, 6 runs (76 to 81 atoms): 12 to 27 s each on 16 vCPUs (AMD EPYC, Intel Xeon)."]}